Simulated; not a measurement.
{"formula": "PdSe2", "space_group": "R-3m", "property": "relaxed structure and formation energy", "method": {"name": "r²SCAN+rVV10", "program": "dft", "known_error": "On layered crystals in our tests, it missed measured formation enthalpies by 0.08 eV per atom and volumes by 1.9% on average. Its competing phases and elements may have used any of our builds. Put on one zero, their energies agreed within 0.13 meV per atom in nine of ten, but about one magnetic run in fifty ended in another state."}, "notes": ["The hull is built from a list of measured and predicted phases of these elements, in the same method. Most of those were relaxed by a learned potential and then loosely by DFT, which in a few left the potential's cell as it was.", "In our tests the cohesive energies of 22 transition metals missed by 0.4 eV per atom on average, and a compound carries its elements' errors in proportion.", "The states at the Fermi level are averaged over about 0.1 eV.", "A label such as Pd1 counts that element's sites, in the structure's order.", "The formation energy is relative to fcc Pd (ferromagnetic in r²SCAN+rVV10, unlike the real metal; the moments lower that metal by about 10 meV per Pd atom) and trigonal Se."], "structure": {"cell": {"a": 3.71, "c": 31.655}, "sites": [["Pd", "3a", 0, 0, 0], ["Pd", "3b", 0, 0, 0.5], ["Se", "6c", 0, 0, 0.1252], ["Se", "6c", 0, 0, 0.2917]], "relaxed_in": "r²SCAN+rVV10", "before_relaxation": {"source": "a calculated one from the Alexandria database", "space_group": "C2/m", "cell": {"a": 6.54, "b": 3.78, "c": 10.947, "beta": 103.53}, "sites": [["Pd", "2a", 0, 0, 0], ["Pd", "2d", 0, 0.5, 0.5], ["Se", "4i", 0.1182, 0, 0.3779], ["Se", "4i", 0.2858, 0, 0.8774]]}}, "values": {"formation_energy_eV_per_atom": -0.304, "energy_above_hull_meV_per_atom": 19, "cohesive_energy_eV_per_atom": 3.59, "band_gap_eV": 0.0, "states_at_fermi_level_per_eV_per_atom": 0.33, "unenhanced_sommerfeld_coefficient_mJ_per_K2_per_mol_of_atoms": 0.78, "density_g_per_cm3": 6.98, "volume_Å3_per_atom": 20.96, "magnetic_order": "none", "dimensions_of_bonding": 2, "is_polar": false, "nearest_neighbours_Å": {"Pd–Se": 2.51}, "neighbours": {"Pd1": "6 Se at 2.51 Å [PdSe₆ octahedron, angles 85 to 95°]", "Pd2": "6 Se at 2.51 Å [PdSe₆ octahedron, angles 85 to 95°]", "Se1": "3 Pd at 2.51 Å", "Se2": "3 Pd at 2.51 Å"}, "shortest_distances_of_other_pairs_Å": {"Pd–Pd": 3.71}, "lowest_mixture_of_other_formulas": [{"formula": "Pd3Se8", "space_group": "R-3", "share_of_atoms": 0.733, "formation_energy_eV_per_atom": -0.245, "structure_is_from": "Alexandria"}, {"formula": "PdSe", "space_group": "P4_2/m", "share_of_atoms": 0.267, "formation_energy_eV_per_atom": -0.378, "structure_is_from": "the Materials Project"}], "energy_above_that_mixture_meV_per_atom": -23}, "measured": ["Measured on PdSe2 (orthorhombic, Pbca): band gap 0.4 eV (polycrystal, thermal gap, p-type).", "Measured on PdSe2 (layered pentagonal, Pbca): band gap 0.49 eV (300 K, photoconductor spectral response).", "Measured on PdSe2 (distorted pyrite-type orthorhombic, Pbca): band gap 0.4 eV.", "Measured on PdSe2 (distorted pyrite-type orthorhombic, Pbca): density 6.77 g/cm³.", "Measured on PdSe2 (Pbca): volume 21.20 Å³/atom (diffraction)."], "notes_on_the_results": {"notes": ["DFT reaches this structure both by itself and after a learned potential has taken the relaxation's first steps. No distortion of lower symmetry was looked for, except any that an order of spins or orbitals brings, so the crystal may be unstable against one.", "The crystal's relaxation began in space group C2/m with 6 atoms in the primitive cell, and ended within 0.03 Å of the higher symmetry of space group R-3m.", "Through its 6 Se, each Pd shares edges with 6 Pd.", "The strongest bonds, judged by their lengths, form layers, and the shortest contact between those is Se–Se at 3.41 Å.", "The crystal lies 19 meV per atom above another structure of this formula, one built by analogy with a form of PtSe₂, in space group P-3m1. That structure has a formation energy of −0.323 eV per atom and 20.1 Å³ per atom, and is listed with 3 atoms in its primitive cell. On its own mesh of k-points, that structure's gap is zero in r²SCAN+rVV10.", "Another structure of this formula, a measured one (COD 1539273) in space group Pbca, lies 11 meV per atom below the crystal.", "No lower state came from starting with parallel spins."]}, "run_times": {"relaxation_and_ground_state": ["The learned potential PET-MAD, first guess at the structure, which DFT may not use (6 atoms): 10 s on 4 vCPUs (AMD EPYC).", "r²SCAN+rVV10 single point, 3 runs (6 atoms): from 9 s (300 k-points, light settings) to 14 s (72 k-points, spin-polarised) on 4 vCPUs (AMD EPYC), summing to 35 s.", "r²SCAN+rVV10 single point, 2 runs (6 atoms, 300 k-points, spin-polarised, light settings): 6 to 8 s each on 16 vCPUs (AMD EPYC).", "r²SCAN+rVV10 relaxation, 4 runs (6 atoms): from 8 s (300 k-points, 2 steps) to 16 s (676 k-points, 5 steps) on 16 vCPUs (AMD EPYC), summing to 47 s.", "r²SCAN+rVV10 relaxation (6 atoms, 120 k-points, 5 steps): 12 s on 4 vCPUs (AMD EPYC).", "r²SCAN+rVV10 single point with band energies (6 atoms, 363 k-points, bands at 453 k-points): 11 s on 16 vCPUs (AMD EPYC).", "Together these used 23 vCPU-minutes."]}}